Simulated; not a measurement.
{"formula": "SmPd2Al3", "space_group": "P6/mmm", "property": "relaxed structure and ground state", "method": {"name": "BEEF-vdW", "program": "VASP 6.6.1", "in_general": "The crystal is relaxed with density functional theory in VASP, a plane-wave PAW code, using BEEF-vdW, a nonlocal van der Waals functional that was trained on molecules, solids and surfaces, with spin. DFT starts from a learned potential's guess (PET-MAD or PET-OMat) where that lies near the starting structure, and from the starting structure too where the guess goes far. A few collinear magnetic orders are tried wherever a moment survives, and the relaxation keeps the starting symmetry unless such an order lowers it. All this is at 0 K, for perfectly ordered crystals, without zero-point energy, spin–orbit coupling or a Hubbard U. VASP gives the energies, forces and stresses, and our own optimiser moves the atoms and the cell, with the stress corrected for the finite cutoff.", "caveats": ["Holding 4f in the core can leave false steps in formation energy against La and Lu, which keep it in the valence. We haven't measured them in BEEF-vdW. A frozen 4f shell overstates the lanthanides' contraction. In our r²SCAN tests against measured cells, insulators' volumes were typically 2% too large with Pr or Nd and 1 to 2% too small with Dy to Tm, against 0.5% too large with Y, La or Lu.", "Our PAW files hold the 4f electrons of Sm in the core, as those of a trivalent ion, so its 4f moments and levels are left out unless a method treats that shell by name."]}, "notes": ["Sm is calculated as trivalent, with its 4f electrons held in the core, so their moment and levels are left out.", "Holding 4f in the core can leave false steps in formation energy against La and Lu, which keep it in the valence. We haven't measured them in BEEF-vdW. A frozen 4f shell overstates the lanthanides' contraction. In our r²SCAN tests against measured cells, insulators' volumes were typically 2% too large with Pr or Nd and 1 to 2% too small with Dy to Tm, against 0.5% too large with Y, La or Lu."], "values": {"volume_Å3_per_atom": 18.26, "density_g_per_cm3": 6.73, "formation_energy_eV_per_atom": -0.822, "band_gap_eV": 0.0, "magnetic_order_without_4f_moments": "none"}, "structure": {"cell": {"a": 5.445, "c": 4.267}, "sites": [["Sm", "1a", 0, 0, 0], ["Pd", "2c", "1/3", "2/3", 0], ["Al", "3g", 0.5, 0, 0.5]], "relaxed_in": "BEEF-vdW", "starting_structure": "a measured one from the Crystallography Open Database", "before_relaxation": {"space_group": "P6/mmm", "cell": {"a": 5.413, "c": 4.2}, "sites": [["Sm", "1a", 0, 0, 0], ["Pd", "2c", "1/3", "2/3", 0], ["Al", "3g", 0.5, 0, 0.5]]}}, "measured": ["Measured at an unlisted temperature: a = 5.413 Å and c = 4.200 Å (Physik (Berlin) 186, 661, 1993; COD 1522065). The relaxed volume is 2.8% larger."], "notes_on_the_results": {"notes": ["Relaxed SmPd₂Al₃: space group P6/mmm, 6 atoms in the primitive cell, 18.26 Å³ per atom, 6.73 g/cm³", "Neighbours: Sm has 6 Pd at 3.14 Å and 12 Al at 3.46 Å. Pd has 6 Al at 2.65 Å, 3 Sm at 3.14 Å and 3 Pd at 3.14 Å. Al has 4 Pd at 2.65 Å, 4 Al at 2.72 Å and 4 Sm at 3.46 Å [icosahedron].", "Formation energy: −0.822 eV per atom, from rhombohedral Sm (space group R-3m), fcc Pd (space group Fm-3m, ferromagnetic in BEEF-vdW, unlike the real metal) and fcc Al (space group Fm-3m).", "Magnetism: no moments. No lower state came from starting with parallel spins. Sm's 4f moment is left out, since its 4f electrons are held in the core.", "Band gap (BEEF-vdW): none, so it is a metal. The density of states at the Fermi level, averaged over about 0.1 eV, is 0.44 per eV per atom."]}, "run_times": {"this_calculation": ["The learned potential PET-OMat, first guess at the structure, which DFT may not use (6 atoms): 8 s on 4 vCPUs (AMD EPYC).", "VASP, BEEF-vdW single point, 4 runs (6 atoms): from 30 s (80 k-points, spin-polarised, light settings) to 51 s (288 k-points, spin-polarised, light settings) on 16 vCPUs, summing to 2.6 min.", "The learned potential PET-OMat, finite-difference Hessian to precondition DFT's relaxation, 2 runs (6 atoms): 10 to 11 s each on 4 vCPUs (AMD EPYC).", "VASP, BEEF-vdW relaxation, 2 runs (6 atoms): 1.7 min (252 k-points, 4 steps) and 2.5 min (640 k-points, 3 steps) on 16 vCPUs (AMD EPYC).", "VASP, BEEF-vdW single point with band energies (6 atoms, 441 k-points, bands at 106 k-points): 52 s on 16 vCPUs (AMD EPYC).", "Together these used 2.1 vCPU-hours."]}}